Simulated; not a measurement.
{"formula": "In2SnSe4", "space_group": "P-42m", "property": "electric field gradients and quadrupole couplings", "method": {"name": "r²SCAN+rVV10", "program": "dft", "known_error": "In our tests on 74 crystals, 83 quadrupole couplings of various elements lay typically 10% from the measured ones, and within 25% four times in five, though small ones can be far off."}, "notes": ["The gradients are for atoms at rest. Vzz is the tensor's principal value of largest size. A coupling is the size of eQVzz/h, for the isotope's tabulated quadrupole moment Q (Stone, IAEA, INDC(NDS)-0833, 2021).", "Spin–orbit coupling is left out, which can move the gradients at and beside In and Sn. In our tests it moved some heavy elements' by next to nothing, and Bi's in Bi₂Se₃ by over half.", "The remaining notes are on the crystal's structure and ground state.", "With spin–orbit coupling a gap in r²SCAN+rVV10 is usually too narrow, so it needn't be nearer the real one than the gap without."], "caution": "The crystal's structure or ground state is in some doubt; see the notes after the results.", "structure": {"cell": {"a": 5.786, "c": 6.776}, "sites": [["In", "2e", 0.5, 0, 0], ["Sn", "1b", 0.5, 0.5, 0.5], ["Se", "4n", 0.2235, 0.2235, 0.2366]], "relaxed_in": "r²SCAN+rVV10", "starting_structure": "a calculated one from the Alexandria database"}, "values": {"sites": {"In": {"Vzz_1e21_V_per_m2": 3.39, "asymmetry": 0.68, "Vzz_axis": "at right angles to c", "isotope": "115In", "quadrupole_coupling_size_MHz": 63.2, "highest_NQR_line_MHz": 10.1}, "Sn": {"Vzz_1e21_V_per_m2": -5.43, "asymmetry": 0.0}, "Se": {"Vzz_1e21_V_per_m2": -19.6, "asymmetry": 0.3}}}, "ground_state": {"method": "r²SCAN+rVV10", "program": "dft", "energy_above_hull_meV_per_atom": 133, "magnetic_order": "none"}, "notes_on_the_results": {"notes": ["By Löwdin's projections, In's p orbital along the axis of Vzz holds 0.51 electrons, and the two across it 0.53 each on average. These counts move charge from anions to cations, so they compare only between sites with like neighbours, and to about 0.03 electron. In our tests an imbalance of under 0.2 electron followed the gradient poorly.", "The remaining notes are on the crystal's structure and ground state.", "Another structure of this formula, one from Alexandria in space group C2/m, lies 95 meV per atom below the crystal.", "In r²SCAN+rVV10, a gap as narrow as this crystal's is often half the real one, or less."]}, "run_times": {"this_property": ["r²SCAN+rVV10 single point with electric field gradients (7 atoms, 192 k-points): 25 s on 4 vCPUs (Intel Xeon).", "r²SCAN+rVV10 single point (7 atoms, 192 k-points): 33 s on 4 vCPUs (Intel Xeon).", "Together these used 3.9 vCPU-minutes."]}}